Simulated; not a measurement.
{"formula": "BaIn2Al", "space_group": "Cmcm", "property": "electric field gradients and quadrupole couplings", "method": {"name": "r²SCAN", "program": "dft", "known_error": "In our tests on 74 crystals, 83 quadrupole couplings of various elements lay typically 10% from the measured ones, and within 25% four times in five, though small ones can be far off."}, "notes": ["The gradients are for atoms at rest. Vzz is the tensor's principal value of largest size. A coupling is the size of eQVzz/h, for the isotope's tabulated quadrupole moment Q (Stone, IAEA, INDC(NDS)-0833, 2021).", "Spin–orbit coupling is left out, which can move the gradients at and beside In. In our tests it moved some heavy elements' by next to nothing, and Bi's in Bi₂Se₃ by over half."], "caution": "Some of these results are doubtful; see the notes after them.", "structure": {"cell": {"a": 4.572, "b": 13.208, "c": 7.855}, "sites": [["Ba", "4c", 0, 0.0597, 0.25], ["In", "8f", 0, 0.3472, 0.0554], ["Al", "4c", 0, 0.7796, 0.25]], "relaxed_in": "r²SCAN", "starting_structure": "a calculated one from the Alexandria database"}, "values": {"sites": {"Ba": {"Vzz_1e21_V_per_m2": 4.74, "asymmetry": 0.12, "isotope": "137Ba", "quadrupole_coupling_size_MHz": 27.1, "highest_NQR_line_MHz": 13.6}, "In": {"Vzz_1e21_V_per_m2": 5.79, "asymmetry": 0.01, "isotope": "115In", "quadrupole_coupling_size_MHz": 108, "highest_NQR_line_MHz": 18.0}, "Al": {"Vzz_1e21_V_per_m2": -0.67, "asymmetry": 0.06, "Vzz_axis": "along a", "isotope": "27Al", "quadrupole_coupling_size_MHz": 2.37, "highest_NQR_line_MHz": 0.712}}}, "ground_state": {"method": "r²SCAN", "program": "dft", "energy_above_hull_meV_per_atom": 99, "magnetic_order": "none"}, "notes_on_the_results": {"notes": ["By Löwdin's projections, Al's p orbital along the axis of Vzz holds 0.72 electrons, and the two across it 0.72 each on average. These counts move charge from anions to cations, so they compare only between sites with like neighbours, and to about 0.03 electron. In our tests an imbalance of under 0.2 electron followed the gradient poorly.", "At Ba and In, a coarser mesh of k-points may change the gradient by up to a quarter, or by 0.04 × 10²¹ V/m² where it is small."]}, "run_times": {"this_property": ["r²SCAN single point with electric field gradients, 2 runs (8 atoms): 20 s (1,800 k-points) and 20 s (864 k-points) on 16 vCPUs (Intel Xeon).", "r²SCAN single point (8 atoms, 384 k-points): 19 s on 4 vCPUs (Intel Xeon).", "Together these used 12 vCPU-minutes."]}}